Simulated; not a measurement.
{"formula": "BiPdO3", "space_group": "P2_1/m", "property": "spin–orbit splittings at the band edges", "method": {"name": "r²SCAN with spin–orbit coupling", "program": "dft", "known_error": "In our tests on 11 semiconductors with no atom heavier than tellurium, r²SCAN's split-off energies were typically 5% under the measured ones (in Carrier and Wei, arXiv:cond-mat/0403409), while its gaps are usually too narrow, and its spin splittings have had only one test against measurement (Sakano et al., arXiv:1205.3005)."}, "notes": ["The bands, and so the gap, were made self-consistent with spin–orbit coupling, with no atom moved.", "The crystal has an inversion, which with time reversal keeps every level twofold, so no band's spins are split.", "Coordinates of k are in the reciprocal axes of the conventional cell."], "caution": "The crystal's structure or ground state is in some doubt; see the notes after the results.", "values": {"r²SCAN_gap_without_the_coupling_eV": 0.64, "r²SCAN_gap_with_the_coupling_eV": 0.62, "valence_top_at": "near k = (0.5, 0.17, −0.5)", "conduction_bottom_at": "near k = (0.42, 0, −0.58)", "valence_spin_splitting_meV": 0, "valence_spin_splitting_coefficient_α_eV_Å": 0, "conduction_spin_splitting_meV": 0, "conduction_spin_splitting_coefficient_α_eV_Å": 0}, "structure": {"cell": {"a": 5.793, "b": 7.367, "c": 6.284, "beta": 105.39}, "sites": [["Bi", "2e", 0.0036, 0.25, 0.5477], ["Bi", "2e", 0.539, 0.25, 0.0552], ["Pd", "2a", 0, 0, 0], ["Pd", "2d", 0.5, 0, 0.5], ["O", "2e", 0.1091, 0.25, 0.9529], ["O", "2e", 0.3515, 0.25, 0.4987], ["O", "4f", 0.1235, 0.5503, 0.7357], ["O", "4f", 0.3488, 0.5362, 0.1709]], "relaxed_in": "r²SCAN", "starting_structure": "a calculated one from the Alexandria database"}, "ground_state": {"method": "r²SCAN", "program": "dft", "energy_above_hull_meV_per_atom": 49, "magnetic_order": "none"}, "notes_on_the_results": {"notes": ["Without the coupling, neither edge is a threefold level that lies clear of the other bands, so no split-off energy is given.", "The remaining notes are on the crystal's structure and ground state.", "Only estimates put some other structures of this formula higher, so one may still be lower. They rest partly on stored DFT results in the DFT code's r²SCAN+rVV10, shifted by a fit to the scale of the DFT code's r²SCAN, and partly on a structure that a learned potential relaxed, and DFT didn't.", "In our tests on compounds of Rh, Ir, Pd, Pt or Au with oxygen or a halogen, so narrow a gap in r²SCAN was typically 45 to 65% narrower than HSE06's, which may itself be too wide."]}, "run_times": {"this_property": ["r²SCAN+SOC single point with band energies (20 atoms, 60 k-points, with a search for the band edges over many further k-points): 29 s on 16 vCPUs (AMD EPYC)."]}}